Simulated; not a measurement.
{"formula": "CaBiF5", "space_group": "P2_1/c", "property": "lattice thermal conductivity", "of": {"temperature_K": 300}, "method": {"name": "harmonic phonons by finite displacements in r²SCAN", "program": "Our DFT code for the forces and phonopy 4.13 for the interpolation, with our own scripts for the force constants and sums", "known_error": "In our tests of r²SCAN, 11 of 136 crystals with a measured structure had an imaginary mode, and in 7 crystals whose lowest mode was at 20i to 73i cm⁻¹, VASP's lay within 9 cm⁻¹ of it."}, "notes": ["Wavevectors q are in the reciprocal axes of the conventional cell.", "The vibrations are calculated without spin–orbit coupling, which can shift them with such heavy atoms.", "The remaining notes are on the crystal's structure and ground state.", "Without spin–orbit coupling, the gap in r²SCAN of a compound of Pb, Bi or Po can be far wider than the real one, as it is in PbTe and Bi₂Te₃.", "With spin–orbit coupling a gap in r²SCAN is usually too narrow, so it needn't be nearer the real one than the gap without."], "caution": "Some of these results are doubtful; see the notes after them.", "values": {"conductivity_W_per_m_K": null}, "structure": {"cell": {"a": 4.615, "b": 11.413, "c": 7.622, "beta": 91.79}, "sites": [["Ca", "4e", 0.0492, 0.0154, 0.2505], ["Bi", "4e", 0.4474, 0.2459, 0.0343], ["F", "4e", 0.1479, 0.2273, 0.2451], ["F", "4e", 0.1613, 0.0929, 0.525], ["F", "4e", 0.155, 0.094, 0.9789], ["F", "4e", 0.3659, 0.6367, 0.7469], ["F", "4e", 0.3931, 0.6061, 0.2711]], "relaxed_in": "r²SCAN", "starting_structure": "a calculated one from the Alexandria database"}, "ground_state": {"method": "r²SCAN", "program": "our DFT code", "energy_above_hull_meV_per_atom": 39, "magnetic_order": "none"}, "notes_on_the_results": {"notes": ["No conductivity was calculated, since the Boltzmann equation needs every phonon to be real.", "There are imaginary modes at 2 of the 8 wavevectors that were calculated. The lowest calculated mode is 25i cm⁻¹ at q = (1/2, 0, 0). It has 86% of its kinetic energy on F and 13% on Bi. F moves furthest. So the crystal would distort at 0 K, unless zero-point motion prevents it. Heat can make such a structure stable, which harmonic phonons can't show."]}, "run_times": {"this_property": ["Our DFT code, r²SCAN single point (28 atoms, 32 k-points): 36 s on 4 vCPUs (Intel Xeon).", "Our DFT code, r²SCAN single point, 191 runs: from 7 s (28 atoms, 32 k-points) to 87 s (56 atoms, 16 k-points) on 16 vCPUs, summing to 82 min.", "Our DFT code, r²SCAN DFPT permittivity and Born charges with their ground state (28 atoms, 24 k-points, further k-points of its own for the field's response): 16 s on 16 vCPUs (AMD EPYC).", "phonopy, phonon spectrum and thermal properties from given force constants (28 atoms): 8 s on 4 vCPUs (AMD EPYC).", "phonopy, phonon density of states from given force constants (28 atoms): 3 s on 4 vCPUs (Intel Xeon).", "Together these used 22 vCPU-hours."]}}